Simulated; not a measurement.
{"formula": "KAgPuBr6", "space_group": "P-31c", "property": "electric field gradients and quadrupole couplings", "method": {"name": "r²SCAN+U (U = 1 eV on Pu)", "program": "dft", "known_error": "In our tests on 74 crystals, none a known magnet or with a U, 83 quadrupole couplings lay typically 10% from the measured ones, but small ones can be far off, and in four salts with nearly degenerate d orbitals Fe's Mössbauer splittings were mostly 1.6 to 3 times too large."}, "notes": ["The gradients are for atoms at rest. Vzz is the tensor's principal value of largest size. A coupling is the size of eQVzz/h, for the isotope's tabulated quadrupole moment Q (Stone, IAEA, INDC(NDS)-0833, 2021).", "Spin–orbit coupling is left out, which can move the gradients at and beside Pu. In our tests it moved some heavy elements' by next to nothing, and Bi's in Bi₂Se₃ by over half.", "The remaining notes are on the crystal's structure and ground state.", "The ground state's two gaps alone don't show whether spin–orbit coupling has inverted the bands.", "r²SCAN+U can choose the wrong magnetic order, or give one to a crystal that really has none."], "caution": "The crystal's structure or ground state is in some doubt; see the notes after the results.", "structure": {"cell": {"a": 7.247, "c": 14.38}, "sites": [["K", "2b", 0, 0, 0], ["Ag", "2c", "1/3", "2/3", 0.25], ["Pu", "2d", "2/3", "1/3", 0.25], ["Br", "12i", 0.0106, 0.3661, 0.6379]], "relaxed_in": "r²SCAN+U (U = 1 eV on Pu)", "starting_structure": "a calculated one from the Alexandria database"}, "values": {"sites": {"K": {"Vzz_1e21_V_per_m2": -0.42, "asymmetry": 0.33, "isotope": "39K", "quadrupole_coupling_size_MHz": 0.61, "highest_NQR_line_MHz": 0.311}, "Ag": {"Vzz_1e21_V_per_m2": 0.94, "asymmetry": 0.74}, "Pu": {"Vzz_1e21_V_per_m2": null}, "Br": {"Vzz_1e21_V_per_m2": -12.3, "asymmetry": 0.77, "isotope": "79Br", "quadrupole_coupling_size_MHz": 91.8, "highest_NQR_line_MHz": 50.2}}}, "ground_state": {"method": "r²SCAN+U", "program": "dft", "energy_above_hull_meV_per_atom": 21, "magnetic_order": "ferromagnetic", "kind_of_order_is_decided_in_this_method": false}, "notes_on_the_results": {"notes": ["In 10²¹ V/m², Vzz comes out as −18.9 (asymmetry 0.36) at Pu. That isn't given as a value, since the f shell may be partly filled, and this calculation can't be relied on for which of its orbitals are filled.", "By Löwdin's projections, Br's p orbital along the axis of Vzz holds 1.86 electrons, and the two across it 1.77 each on average. These counts move charge from anions to cations, so they compare only between sites with like neighbours, and to about 0.03 electron. In our tests an imbalance of under 0.2 electron followed the gradient poorly.", "The gradients are those of the magnetic state, whose order, uneven filling of the orbitals or slight distortion can give a site a gradient or an asymmetry that the structure's symmetry forbids. Where it makes a site's atoms differ, the largest is given. Vzz runs from −12.3 to −10.9 at Br. An NQR line leaves out the hyperfine field of that order, which would split it.", "The remaining notes are on the crystal's structure and ground state.", "The ground state's moments on plutonium are the spins alone, without the orbital moments that spin–orbit coupling brings. The real moments on plutonium, and their order, may be quite different, or they may vanish.", "The magnetic order is undecided, since the lowest states are too close to rank with confidence. The spins lie 7.2 Å or more apart and hardly couple, so they would be paramagnetic at all but the lowest temperatures.", "An order of the f orbitals strains the crystal by up to 1.1% and shifts atoms by up to 0.06 Å, which is averaged out in the structure that is given.", "The electrons with a U may settle in several states, and this is the lowest that a search found in this cell. An order of f orbitals can distort a crystal far more here than it really does."]}, "run_times": {"this_property": ["r²SCAN+U single point with electric field gradients (18 atoms, 60 k-points, spin-polarised): 55 s on 16 vCPUs (Intel Xeon).", "r²SCAN+U single point (18 atoms, 60 k-points, spin-polarised): 66 s on 16 vCPUs (Intel Xeon).", "Together these used 32 vCPU-minutes."]}}